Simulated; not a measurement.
{"formula": "CuScSb2S5", "space_group": "Cmc2_1", "property": "Seebeck coefficient against doping and temperature", "of": {"carriers": "holes"}, "method": {"name": "Boltzmann equation at a constant relaxation time, on HSE06's bands with spin–orbit coupling, as our own script fitted them to its levels and r²SCAN's", "program": "The DFT code and BoltzTraP2 26.3.1", "known_error": "In our tests on 16 doped crystals with gaps under 1 eV in r²SCAN, it missed 66 measured coefficients by 20 μV/K in the median, and nine in ten by under 70."}, "notes": ["BoltzTraP2 interpolated the bands from 101 k-points that symmetry leaves distinct, and misses further points near the edges by about 4 meV.", "Each mass is that of one parabolic band with as many holes and the same conductivity or Seebeck coefficient.", "The values without an axis are for grains of all orientations side by side.", "While one sign of carrier conducts, the coefficient depends on how the relaxation time changes with energy, and not on its length. The second set of values has scattering in proportion to the density of states, which in doped crystals missed measurements by more, nearly always falling short, and sometimes had the wrong sign.", "The highest power factor is sought among the dopings of 10¹⁷ to 10²¹ per cm³ that give the coefficient the carriers' own sign, and leave the Fermi level within 0.5 eV of the gap.", "Doping only moves the Fermi level in the static crystal's bands, which is crude at 10²¹ per cm³. Phonon drag and polarons are left out, and whether the crystal can be so doped or so heated isn't calculated.", "The remaining notes are on the crystal's structure and ground state.", "r²SCAN+rVV10 puts Cu's and Ag's filled d levels too high, so such a compound's gap is typically 0.6 to 1.1 eV too narrow, and can close."], "caution": "Some of these results are doubtful; see the notes after them.", "values": {"net_doping_per_cm3": [1e+18, 1e+19, 1e+20, 1e+21], "seebeck_coefficient_microvolt_per_K": {"300 K": [541, 348, 186, 42], "600 K": [656, 458, 266, 89], "900 K": [706, 508, 311, 127]}, "seebeck_coefficient_with_scattering_by_density_of_states_microvolt_per_K": {"300 K": [431, 240, 97, 5], "600 K": [568, 372, 190, 40], "900 K": [632, 436, 244, 73]}, "seebeck_coefficient_by_axis_microvolt_per_K": {"a": {"300 K": [558, 365, 202, 58], "600 K": [676, 478, 285, 110], "900 K": [728, 530, 333, 148]}, "b": {"300 K": [480, 287, 135, 50], "600 K": [622, 425, 241, 82], "900 K": [682, 486, 292, 111]}, "c": {"300 K": [536, 342, 175, 9], "600 K": [630, 432, 238, 38], "900 K": [664, 466, 268, 66]}}, "conductivity_over_relaxation_time_1e18_per_ohm_m_s": {"300 K": [0.032, 0.31, 2.8, 24], "600 K": [0.026, 0.26, 2.5, 20], "900 K": [0.022, 0.21, 2.1, 17]}, "conductivity_over_relaxation_time_by_axis_1e18_per_ohm_m_s": {"a": {"300 K": [0.047, 0.47, 4.4, 45], "600 K": [0.044, 0.44, 4.4, 41], "900 K": [0.041, 0.41, 4.1, 37]}, "b": {"300 K": [0.0099, 0.094, 0.62, 4.2], "600 K": [0.0054, 0.053, 0.48, 3.4], "900 K": [0.0039, 0.039, 0.37, 2.8]}, "c": {"300 K": [0.039, 0.38, 3.3, 22], "600 K": [0.028, 0.28, 2.6, 16], "900 K": [0.02, 0.2, 1.9, 12]}}, "undoped_seebeck_coefficient_microvolt_per_K": {"900 K": -438}, "undoped_seebeck_coefficient_with_scattering_by_density_of_states_microvolt_per_K": {"900 K": -812}, "undoped_seebeck_coefficient_by_axis_microvolt_per_K": {"a": {"900 K": -408}, "b": {"900 K": -854}, "c": {"900 K": 106}}, "undoped_conductivity_over_relaxation_time_1e18_per_ohm_m_s": {"900 K": 0.00052}, "undoped_conductivity_over_relaxation_time_by_axis_1e18_per_ohm_m_s": {"a": {"900 K": 0.00094}, "b": {"900 K": 0.00039}, "c": {"900 K": 0.00024}}, "undoped_carriers_of_each_sign_per_cm3": {"900 K": 6300000000000000.0}, "fermi_level_below_the_valence_band_top_eV": {"300 K": [-0.09, -0.03, 0.04, 0.19], "600 K": [-0.25, -0.13, -0.01, 0.17], "900 K": [-0.45, -0.27, -0.08, 0.14]}, "conductivity_mass_in_electron_masses": {"300 K": [0.88, 0.9, 1.0, 1.2], "600 K": [1.1, 1.1, 1.1, 1.4], "900 K": [1.3, 1.3, 1.3, 1.6]}, "seebeck_mass_in_electron_masses": {"300 K": [1.4, 1.5, 1.8, 1.4], "600 K": [1.8, 1.8, 1.8, 1.6], "900 K": [1.7, 1.7, 1.7, 1.6]}, "highest_power_factor_over_relaxation_time_1e10_W_per_m_K2_s": {"300 K": 12, "600 K": 23, "900 K": 31}, "doping_at_that_power_factor_per_cm3": {"300 K": 3e+20, "600 K": 3e+20, "900 K": 5e+20}, "seebeck_coefficient_at_that_power_factor_microvolt_per_K": {"300 K": 126, "600 K": 169, "900 K": 176}, "gap_of_these_bands_eV": 1.53}, "structure": {"cell": {"a": 3.777, "b": 17.925, "c": 11.718}, "sites": [["Cu", "4a", 0, 0.0737, 0], ["Sc", "4a", 0, 0.2997, 0.4495], ["Sb", "4a", 0, 0.3491, 0.7845], ["Sb", "4a", 0, 0.4123, 0.1866], ["S", "4a", 0, 0.0058, 0.163], ["S", "4a", 0, 0.1524, 0.4346], ["S", "4a", 0, 0.189, 0.0922], ["S", "4a", 0, 0.2115, 0.795], ["S", "4a", 0, 0.4412, 0.395]], "relaxed_in": "r²SCAN+rVV10", "starting_structure": "a calculated one from the Alexandria database"}, "ground_state": {"method": "r²SCAN+rVV10", "program": "dft", "energy_above_hull_meV_per_atom": 16, "magnetic_order": "none"}, "notes_on_the_results": {"notes": ["The bands are r²SCAN's, corrected by a fit to HSE06's own levels at 60 k-points. Near the edges the fit misses a point that is left out of it by about 18 meV, on average.", "The bands have a gap of 1.53 eV, against a gap of 0.96 eV in r²SCAN with spin–orbit coupling.", "Within 0.3 eV of their top, the valence bands have maxima at a point near k = (0, 0.4, 0) (2 valleys), at Γ (one valley, 0.07 eV lower), at Γ (one valley, 0.14 eV lower), at the zone-boundary point k = (0, 1, 0) (one valley, 0.23 eV lower) and further off at other points. Here k is in the reciprocal axes of the conventional cell. Near the valence band's top the fit misses one of HSE06's own levels by 81 meV, so a valley there may be only the fit's, and the holes' masses and coefficients may be well off. Valleys with a barrier of under 15 meV between them count as one.", "The undoped values hang on the gap, and the coefficient above all on the assumption that electrons and holes have the same relaxation time. At 900 K they hold only for a perfect crystal, since a real one's defects can outnumber so few carriers. At 900 K the coefficient can be tens of μV/K off, since the sums count no state over 18 kT from the Fermi level. At 300 and 600 K the gap is too wide for the sums to give them."]}, "run_times": {"this_property": ["r²SCAN single point, 2 runs (18 atoms): 16 s (24 k-points) and 47 s (120 k-points) on 4 vCPUs (AMD EPYC).", "r²SCAN single point with band energies, 2 runs (18 atoms, 81 k-points): 16 s (bands at 16 k-points) and 26 s (bands at 86 k-points) on 16 vCPUs (AMD EPYC).", "r²SCAN+SOC single point with band energies, 5 runs (18 atoms, 81 k-points): from 31 s (bands at 6 k-points) to 88 s (bands at 12 k-points) on 16 vCPUs (Intel Xeon), summing to 5.3 min.", "Gaussian-process model of a hybrid's correction to the bands, 5 runs: 1 to 3 s each on 4 vCPUs, summing to 10 s.", "HSE06+SOC single point with band energies, 5 runs (18 atoms, 10 k-points, light settings): from 3.2 min (bands at 9 k-points) to 5.6 min (bands at 12 k-points) on 32 vCPUs (Intel Xeon), summing to 23 min.", "BoltzTraP2, band interpolation and Boltzmann transport (18 atoms, 28 bands, 101 irreducible k-points): 6 s on 4 vCPUs (Intel Xeon).", "BoltzTraP2, band interpolation and search for valleys (18 atoms, 28 bands, 101 irreducible k-points): 3 s on 4 vCPUs (Intel Xeon).", "Together these used 14 vCPU-hours."]}}